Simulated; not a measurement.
{"formula": "Cs3Rb2OsO6", "space_group": "C2/m", "property": "Bader charges", "method": {"name": "r²SCAN, with Bader's analysis of the density", "program": "our DFT code", "known_error": "In our tests on over 100 crystals, our DFT code's and VASP's mean charges of an element differed by 0.01 e in the median, and by about 0.3 e at most, in perchlorates, where our DFT code's match a calculation with all the electrons."}, "notes": ["Sites are numbered by element in the order of the structure's list, and are given only where an element's atoms differ by 0.05 e or more.", "A Bader charge is not an oxidation state: in a salt it's usually smaller, and in an alloy it also counts how the atoms share the space.", "Our own script averages the atoms' charges, and gives any maximum of the density on a bond between two like atoms of a non-metal or metalloid to those atoms.", "The values leave out spin–orbit coupling.", "The remaining notes are on the crystal's structure and ground state.", "The magnetic orders were compared without spin–orbit coupling, which is strong on Os, and can change which is lowest.", "r²SCAN can choose the wrong magnetic order, or give one to a crystal that really has none."], "caution": "The crystal's structure or ground state is in some doubt; see the notes after the results.", "values": {"mean_charges_e": {"Cs": 0.83, "Rb": 0.84, "Os": 2.71, "O": -1.15}, "charges_of_unlike_sites_e": {"O1": -1.17, "O2": -1.14}, "mean_basin_volumes_Å3": {"Cs": 32.4, "Rb": 24.5, "Os": 9.8, "O": 15.1}}, "structure": {"cell": {"a": 6.722, "b": 11.611, "c": 6.688, "beta": 109.36}, "sites": [["Cs", "2a", 0, 0, 0], ["Cs", "4g", 0, 0.3322, 0], ["Rb", "4h", 0, 0.1666, 0.5], ["Os", "2d", 0, 0.5, 0.5], ["O", "4i", 0.3273, 0, 0.6816], ["O", "8j", 0.1744, 0.3845, 0.6713]], "relaxed_in": "r²SCAN", "starting_structure": "a calculated one from the Alexandria database"}, "ground_state": {"method": "r²SCAN", "program": "our DFT code", "energy_above_hull_meV_per_atom": 6, "magnetic_order": "ferromagnetic", "kind_of_order_is_decided_in_this_method": false}, "notes_on_the_results": {"notes": ["The remaining notes are on the crystal's structure and ground state.", "The magnetic order is undecided, since an order that lay near or below parallel spins in rougher runs has no final run on this structure.", "A distortion to a lower symmetry strains the crystal by up to 0.4% and shifts atoms by up to 0.02 Å, which is averaged out in the structure that is given.", "Without a U, the gap in r²SCAN of a compound with moments on an open d shell can be several times too narrow."]}, "run_times": {"this_property": ["Our DFT code, r²SCAN single point with Bader charges (24 atoms, 224 k-points, spin-polarised): 8.7 min on 16 vCPUs (Intel Xeon)."]}}